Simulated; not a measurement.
{"series": "Core levels of the products of the adsorption of Si2Cl6 on the bare nonpolar faces of hexagonal semiconductors", "what_changes": "the compound", "about": "These values are gathered from the members' own records, and the series may have further members that aren't given here. A pair of members is compared in the methods that have both. The methods disagree on it if two put it in opposite orders, each by more than any stated margin, and it's otherwise too close to tell if one is within that margin. Signs are counted likewise. A percentage is null where the mean size is within the margin. Agreement between methods doesn't show that they're right.", "quantities": [{"quantity": "Si 2p3/2 binding energy from the clean face's vacuum level, in eV", "methods_and_checks": ["Plane-wave PAW DFT in VASP 6.6.1, as the difference of total energies with and without a core hole, corrected on a surface for the hole's periodic images. Each functional takes the same structure, which r²SCAN+rVV10 in our DFT code relaxed, mostly from a learned potential's proposal. Each element's binding energies are tied to one measured line, so the functionals' agreement on their size shows little, and it's their changes between members that test them. The runs have a frozen core, and on our test molecules r²SCAN's 2p shifts of Al, Si, P and S were on average 6 to 7% larger than all-electron PySCF's, by up to 0.6 eV, and some metals' were off by as large a share or more. A small shift whose initial- and final-state parts nearly cancel can be off by a larger one. A member with unlike atoms of an element gives the sort that its note names. Unless the quantity names an element, that atom can be of another element from one member to the next, as the one that binds comes first. Outside metals each face has its own zero, its vacuum level, so a change of binding energy between faces includes that of their potentials, and spectra wouldn't show it as it stands. Members can differ in their site and coverage, and their own records have the known errors."], "members": [{"member": "bare AlN(10-10)", "note": "2p3/2 of Si in Cl4Si2, bonded to 2 Cl and Si, and to N of the surface; its sort is unchecked against measurements", "r²SCAN": 107.53, "HSE06": 107.61, "PBEsol": 107.42}, {"member": "bare GaN(10-10)", "note": "2p3/2 of Si in Cl4Si2, bonded to 2 Cl and Si, and to N of the surface; its sort is unchecked against measurements", "r²SCAN": 107.48, "HSE06": 107.55, "PBEsol": 107.39}], "agreement": {"margin": 0.1, "all methods": {"on_each_member's_sign": {"agree": 2, "disagree": 0}, "on_each_pair's_order": {"agree": 0, "disagree": 0, "too_close_to_tell": 1}}, "HSE06 against r²SCAN": {"on_each_member's_sign": {"agree": 2, "disagree": 0}, "on_each_pair's_order": {"agree": 0, "disagree": 0, "too_close_to_tell": 1}, "mean_difference": 0.075, "mean_absolute_difference_as_percent_of_the_mean_size": 0.1, "mean_absolute_difference_in_changes_between_members_as_percent_of_their_mean_size": null}, "PBEsol against r²SCAN": {"on_each_member's_sign": {"agree": 2, "disagree": 0}, "on_each_pair's_order": {"agree": 0, "disagree": 0, "too_close_to_tell": 1}, "mean_difference": -0.1, "mean_absolute_difference_as_percent_of_the_mean_size": 0.1, "mean_absolute_difference_in_changes_between_members_as_percent_of_their_mean_size": null}}}, {"quantity": "shift from free Si2Cl6's Si bonded to 3 Cl and Si, in eV", "methods_and_checks": ["Plane-wave PAW DFT in VASP 6.6.1, as the difference of total energies with and without a core hole, corrected on a surface for the hole's periodic images. Each functional takes the same structure, which r²SCAN+rVV10 in our DFT code relaxed, mostly from a learned potential's proposal. Each element's binding energies are tied to one measured line, so the functionals' agreement on their size shows little, and it's their changes between members that test them. The runs have a frozen core, and on our test molecules r²SCAN's 2p shifts of Al, Si, P and S were on average 6 to 7% larger than all-electron PySCF's, by up to 0.6 eV, and some metals' were off by as large a share or more. A small shift whose initial- and final-state parts nearly cancel can be off by a larger one. A member with unlike atoms of an element gives the sort that its note names. Unless the quantity names an element, that atom can be of another element from one member to the next, as the one that binds comes first. Outside metals each face has its own zero, its vacuum level, so a change of binding energy between faces includes that of their potentials, and spectra wouldn't show it as it stands. Members can differ in their site and coverage, and their own records have the known errors."], "members": [{"member": "bare AlN(10-10)", "note": "2p3/2 of Si in Cl4Si2, bonded to 2 Cl and Si, and to N of the surface; counted from free Si2Cl6's Si bonded to 3 Cl and Si; its sort is unchecked against measurements", "r²SCAN": -1.65, "HSE06": -1.68, "PBEsol": -1.63}, {"member": "bare GaN(10-10)", "note": "2p3/2 of Si in Cl4Si2, bonded to 2 Cl and Si, and to N of the surface; counted from free Si2Cl6's Si bonded to 3 Cl and Si; its sort is unchecked against measurements", "r²SCAN": -1.7, "HSE06": -1.75, "PBEsol": -1.66}], "agreement": {"margin": 0.1, "all methods": {"on_each_member's_sign": {"agree": 2, "disagree": 0}, "on_each_pair's_order": {"agree": 0, "disagree": 0, "too_close_to_tell": 1}}, "HSE06 against r²SCAN": {"on_each_member's_sign": {"agree": 2, "disagree": 0}, "on_each_pair's_order": {"agree": 0, "disagree": 0, "too_close_to_tell": 1}, "mean_difference": -0.04, "mean_absolute_difference_as_percent_of_the_mean_size": 2.4, "mean_absolute_difference_in_changes_between_members_as_percent_of_their_mean_size": null}, "PBEsol against r²SCAN": {"on_each_member's_sign": {"agree": 2, "disagree": 0}, "on_each_pair's_order": {"agree": 0, "disagree": 0, "too_close_to_tell": 1}, "mean_difference": 0.03, "mean_absolute_difference_as_percent_of_the_mean_size": 1.8, "mean_absolute_difference_in_changes_between_members_as_percent_of_their_mean_size": null}}}, {"quantity": "Cl 2p3/2 binding energy from the clean face's vacuum level, in eV", "methods_and_checks": ["Plane-wave PAW DFT in VASP 6.6.1, as the difference of total energies with and without a core hole, corrected on a surface for the hole's periodic images. Each functional takes the same structure, which r²SCAN+rVV10 in our DFT code relaxed, mostly from a learned potential's proposal. Each element's binding energies are tied to one measured line, so the functionals' agreement on their size shows little, and it's their changes between members that test them. The runs have a frozen core, and on our test molecules r²SCAN's 2p shifts of Al, Si, P and S were on average 6 to 7% larger than all-electron PySCF's, by up to 0.6 eV, and some metals' were off by as large a share or more. A small shift whose initial- and final-state parts nearly cancel can be off by a larger one. A member with unlike atoms of an element gives the sort that its note names. Unless the quantity names an element, that atom can be of another element from one member to the next, as the one that binds comes first. Outside metals each face has its own zero, its vacuum level, so a change of binding energy between faces includes that of their potentials, and spectra wouldn't show it as it stands. Members can differ in their site and coverage, and their own records have the known errors."], "members": [{"member": "bare AlN(10-10)", "note": "2p3/2 of Cl, bonded to 2 Al of the surface; its sort is unchecked against measurements", "r²SCAN": 204.45, "HSE06": 204.39, "PBEsol": 204.47}, {"member": "bare GaN(10-10)", "note": "2p3/2 of Cl, bonded to 2 Ga of the surface; its sort is unchecked against measurements", "r²SCAN": 203.98, "HSE06": 203.93, "PBEsol": 204.03}], "agreement": {"margin": 0.1, "all methods": {"on_each_member's_sign": {"agree": 2, "disagree": 0}, "on_each_pair's_order": {"agree": 1, "disagree": 0}}, "HSE06 against r²SCAN": {"on_each_member's_sign": {"agree": 2, "disagree": 0}, "on_each_pair's_order": {"agree": 1, "disagree": 0}, "mean_difference": -0.055, "mean_absolute_difference_as_percent_of_the_mean_size": 0.0, "mean_absolute_difference_in_changes_between_members_as_percent_of_their_mean_size": 2.1}, "PBEsol against r²SCAN": {"on_each_member's_sign": {"agree": 2, "disagree": 0}, "on_each_pair's_order": {"agree": 1, "disagree": 0}, "mean_difference": 0.035, "mean_absolute_difference_as_percent_of_the_mean_size": 0.0, "mean_absolute_difference_in_changes_between_members_as_percent_of_their_mean_size": 6.4}}}, {"quantity": "shift from free Si2Cl6's Cl bonded to Si, in eV", "methods_and_checks": ["Plane-wave PAW DFT in VASP 6.6.1, as the difference of total energies with and without a core hole, corrected on a surface for the hole's periodic images. Each functional takes the same structure, which r²SCAN+rVV10 in our DFT code relaxed, mostly from a learned potential's proposal. Each element's binding energies are tied to one measured line, so the functionals' agreement on their size shows little, and it's their changes between members that test them. The runs have a frozen core, and on our test molecules r²SCAN's 2p shifts of Al, Si, P and S were on average 6 to 7% larger than all-electron PySCF's, by up to 0.6 eV, and some metals' were off by as large a share or more. A small shift whose initial- and final-state parts nearly cancel can be off by a larger one. A member with unlike atoms of an element gives the sort that its note names. Unless the quantity names an element, that atom can be of another element from one member to the next, as the one that binds comes first. Outside metals each face has its own zero, its vacuum level, so a change of binding energy between faces includes that of their potentials, and spectra wouldn't show it as it stands. Members can differ in their site and coverage, and their own records have the known errors."], "members": [{"member": "bare AlN(10-10)", "note": "2p3/2 of Cl, bonded to 2 Al of the surface; counted from free Si2Cl6's Cl bonded to Si; its sort is unchecked against measurements", "r²SCAN": -2.01, "HSE06": -2.07, "PBEsol": -1.95}, {"member": "bare GaN(10-10)", "note": "2p3/2 of Cl, bonded to 2 Ga of the surface; counted from free Si2Cl6's Cl bonded to Si; its sort is unchecked against measurements", "r²SCAN": -2.48, "HSE06": -2.53, "PBEsol": -2.39}], "agreement": {"margin": 0.1, "all methods": {"on_each_member's_sign": {"agree": 2, "disagree": 0}, "on_each_pair's_order": {"agree": 1, "disagree": 0}}, "HSE06 against r²SCAN": {"on_each_member's_sign": {"agree": 2, "disagree": 0}, "on_each_pair's_order": {"agree": 1, "disagree": 0}, "mean_difference": -0.055, "mean_absolute_difference_as_percent_of_the_mean_size": 2.4, "mean_absolute_difference_in_changes_between_members_as_percent_of_their_mean_size": 2.1}, "PBEsol against r²SCAN": {"on_each_member's_sign": {"agree": 2, "disagree": 0}, "on_each_pair's_order": {"agree": 1, "disagree": 0}, "mean_difference": 0.075, "mean_absolute_difference_as_percent_of_the_mean_size": 3.3, "mean_absolute_difference_in_changes_between_members_as_percent_of_their_mean_size": 6.4}}}, {"quantity": "shift from the substrate's own line, of a surface atom that the species has changed, in eV", "methods_and_checks": ["Plane-wave PAW DFT in VASP 6.6.1, as the difference of total energies with and without a core hole, corrected on a surface for the hole's periodic images. Each functional takes the same structure, which r²SCAN+rVV10 in our DFT code relaxed, mostly from a learned potential's proposal. Each element's binding energies are tied to one measured line, so the functionals' agreement on their size shows little, and it's their changes between members that test them. The runs have a frozen core, and on our test molecules r²SCAN's 2p shifts of Al, Si, P and S were on average 6 to 7% larger than all-electron PySCF's, by up to 0.6 eV, and some metals' were off by as large a share or more. A small shift whose initial- and final-state parts nearly cancel can be off by a larger one. A member with unlike atoms of an element gives the sort that its note names. Unless the quantity names an element, that atom can be of another element from one member to the next, as the one that binds comes first. Outside metals each face has its own zero, its vacuum level, so a change of binding energy between faces includes that of their potentials, and spectra wouldn't show it as it stands. Members can differ in their site and coverage, and their own records have the known errors."], "members": [{"member": "bare AlN(10-10)", "note": "2p3/2 of surface Al bonded to 3 N, and to Cl of the species; the mean of 3 at 0.58 and 2 at 1.73 in r²SCAN; its sort is unchecked against measurements", "r²SCAN": 1.04, "HSE06": 1.08, "PBEsol": 0.97}, {"member": "bare GaN(10-10)", "note": "2p3/2 of surface Ga bonded to 3 N, and to Cl of the species; the mean of 3 at 0.46 and 2 at 1.24 in r²SCAN; its sort is unchecked against measurements", "r²SCAN": 0.77, "HSE06": 0.82, "PBEsol": 0.7}], "agreement": {"margin": 0.1, "all methods": {"on_each_member's_sign": {"agree": 2, "disagree": 0}, "on_each_pair's_order": {"agree": 1, "disagree": 0}}, "HSE06 against r²SCAN": {"on_each_member's_sign": {"agree": 2, "disagree": 0}, "on_each_pair's_order": {"agree": 1, "disagree": 0}, "mean_difference": 0.045, "mean_absolute_difference_as_percent_of_the_mean_size": 5.0, "mean_absolute_difference_in_changes_between_members_as_percent_of_their_mean_size": 3.7}, "PBEsol against r²SCAN": {"on_each_member's_sign": {"agree": 2, "disagree": 0}, "on_each_pair's_order": {"agree": 1, "disagree": 0}, "mean_difference": -0.07, "mean_absolute_difference_as_percent_of_the_mean_size": 7.7, "mean_absolute_difference_in_changes_between_members_as_percent_of_their_mean_size": 0.0}}}]}